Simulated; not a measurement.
{"film": "amorphous Ga–Zn oxide (Ga:Zn = 5:1)", "defect": "an oxygen vacancy", "method": "Plane-wave PAW DFT in VASP 6.6.1, with the potentials In_d, Ga_d_GW, Zn, O and H, at 450 eV, in a periodic amorphous cell of about 72 metal atoms, made self-consistent at the one k-point (¼, ¼, ¼). Each run begins with a rough one in PBEsol, which in a charged cell gives a BRMIX warning, as it starts from neutral atoms. Every run is a single point at a structure that r²SCAN relaxed in our DFT code, in a cell that a learned potential had quenched. A defect's structure is a minimum from a search about one site. It needn't be the lowest there, nor its charge the stable one. The cell has one defect for about 100 O, and a uniform background cancels any charge. Its O are matched to the perfect film's by the least movement, which also names any vacant site, and a distance from the defect is from the nearest of that site and its H. r²SCAN and LAK are meta-GGAs, and HSE06 is a screened hybrid. A shift is a core electron's binding energy, as XPS sees it, less its element's mean in the perfect cell. An initial-state shift has no hole, and is that of the depth of r²SCAN's 1s level, for the metals too. A shift with the hole comes from the cost in total energy of taking an electron from one atom's O 1s, In 3d, Ga 2p or Zn 2p shell and out of the cell, while the valence electrons relax, without spin, and the atoms and the other core electrons are held. That cost less the 1s level's depth is set against its mean over eight O, or two atoms of that metal, drawn at random from the perfect cell, and the difference is added to the initial-state shift. A defect's cell is aligned with the perfect one on the levels of the half of the atoms that lie furthest from the defect. The atoms described are any hydroxyl's O, the nearest metal to any H on metal and, where electrons are trapped, the nearby metal or pair of metals whose spheres gain most s electrons in r²SCAN. Beside an H, those must also match the metals that hold the electrons in our DFT code. If that leaves no O or no metal, the most changed one is added, which is that within 4 Å whose 1s level the defect moves most, up or down. In, Ga and Zn count as bonded to O within 2.65, 2.35 and 2.5 Å, and to H within 2.45, 2.2 and 2.25, and H to O within 1.3.", "film's_making": "The film is modelled by 8 cubic, periodic and stoichiometric cells of 174 atoms, with no surface and no hydrogen of their own. A learned potential cooled each from a melt, at 10 K/ps from 1,900 to 700 K, at no pressure. r²SCAN relaxed the cells to zero pressure, though a cube keeps a shear stress of about 1 GPa, and aged them: it put a vacancy (neutral, and +2) or a proton at each O, or a hydride beside each metal atom, relaxed, undid that and relaxed again, and kept any form that was over 0.04 eV lower with no O–O or metal–metal bond. A wider search can still find lower ones. A sputtered or ALD film isn't made so, and its structure may differ.", "known_errors": "An initial-state shift can have the wrong sign beside a defect: in our first 450 or so defects, r²SCAN's hole added 0.4 to 1.0 eV at a hydroxyl, and took 0.3 to 1.0 eV from a metal with trapped electrons, 0.2 ± 0.1 from a hydride's metal and 0.1 ± 0.2 from an O beside a vacancy. Beside a charged defect that was alone, with no free carriers, the shifts would be roughly 0.2 eV higher for each positive charge and lower for each negative one, which can be 100% of them, and that isn't added. The few drawn atoms leave the zero of the shifts with a hole unsure by about 0.04 eV, or 8% of a shift of 0.5 eV. In five defects' cells, a cutoff of 600 eV or four k-points moved r²SCAN's shifts by at most 0.01 eV, or 2% of their mean size. Between gases, such shifts were within about 5% of those of PySCF with all electrons, though each metal had only two or three gases. No larger cell was tried, and no second code has repeated a film.", "lab_check": "Against hydroxyls' measured O 1s shifts in eight crystalline hydroxides and oxyhydroxides, r²SCAN's were 14% (0.16 eV) off on average, mostly too small, which passes our bar of 25%. LAK's and HSE06's were 12% off. In amorphous InGaZnO₄, ZnGa₂O₄ and ZnAl₂O₄, seven separations of O 1s from a metal's line, less the same in that metal's own oxide, were 92% (0.23 eV) off in r²SCAN, which misses that bar, though the sources themselves scatter by 0.1 to 0.3 eV. The shifts of metal–metal bonds in GaSe and InSe had the right sign and were 33% too small, but are too few for a test. No shift at a vacancy or a hydride was checked.", "series": "XPS shifts: oxygen vacancies in amorphous Ga–Zn oxide (Ga:Zn = 5:1)", "cell": {"name": "cell 3, site 145", "atoms_with_no_defect": "Ga60 Zn12 O102", "side_Å": 12.83, "film's_density_g/cm³": 5.2}, "charge": "0", "metals_about_the_vacant_site_in_the_perfect_film": "Ga3", "atoms_within_4_Å_of_the_defect_or_described_below,_by_their_numbers_in_this_cell,_xyz_in_Å": "the vacant site: 0.00 0.00 0.00; Ga 3: -0.93 0.36 0.95; Ga 59: -0.16 -1.38 -0.82; Ga 10: 1.61 0.85 -0.88; O 114: 1.58 -0.86 -1.59; O 109: 1.74 1.48 0.89; O 94: -1.28 -0.68 -2.13; O 121: -1.19 2.26 0.72; O 72: 2.11 -1.21 1.21; O 76: -0.10 0.15 2.73; O 95: 0.48 2.03 -1.83; Ga 41: 1.70 0.16 2.22; O 142: -0.91 -2.67 0.40; O 164: -2.67 -0.38 1.20; Zn 71: -1.38 1.20 -2.48; Ga 26: -2.61 -2.21 0.80; O 152: 0.11 -3.14 -1.77; Ga 36: -0.71 3.51 -0.75; O 138: 3.43 1.35 -1.16; Ga 12: 2.62 -2.40 -1.74; Ga 43: 1.71 3.26 1.46", "about_this_form": ["The perfect film here is a lower form of the cell, to which the search for this defect led, though the drawn atoms are the first form's."], "atoms": [{"line": "O 1s of atom 114", "is": "the most changed O within 4 Å", "neighbours_(and_how_many_O_each_metal_has)": "Ga at 1.86 Å (4 O), Ga at 1.86 Å (4 O), Ga at 1.97 Å (4 O)", "from_the_defect_Å": 2.4, "in_the_perfect_film": "Ga at 1.84 Å (4 O), Ga at 1.92 Å (5 O), Ga at 1.97 Å (5 O)", "moved_from_there_Å": 0.17, "initial-state_shift_in_r²SCAN_eV": 0.34, "of_which_the_change_from_the_perfect_film_eV": 0.43, "shift_with_the_hole_eV": {"r²SCAN": 0.19, "LAK": 0.18, "HSE06": 0.19}}, {"line": "Ga 2p of atom 3", "is": "a metal with a share of the trapped electrons", "neighbours": "O at 1.91, 1.92 and 1.98 Å; nearest metal Ga at 2.60 Å", "from_the_defect_Å": 1.38, "in_the_perfect_film": "O at 1.82, 1.83, 1.85 and 1.89 Å; nearest metal Ga at 3.02 Å", "moved_from_there_Å": 0.47, "s_electrons_gained_in_r²SCAN": 0.13, "initial-state_shift_in_r²SCAN_eV": -0.06, "of_which_the_change_from_the_perfect_film_eV": -0.03, "shift_with_the_hole_eV": {"r²SCAN": -0.56, "LAK": -0.57, "HSE06": -0.62}}, {"line": "Ga 2p of atom 59", "is": "a metal with a share of the trapped electrons", "neighbours": "O at 1.86, 1.94, 1.97 and 2.02 Å; nearest metal Ga at 2.60 Å", "from_the_defect_Å": 1.61, "in_the_perfect_film": "O at 1.84, 1.88, 1.92, 1.92 and 1.97 Å; nearest metal Ga at 2.84 Å", "moved_from_there_Å": 0.29, "s_electrons_gained_in_r²SCAN": 0.05, "initial-state_shift_in_r²SCAN_eV": -0.14, "of_which_the_change_from_the_perfect_film_eV": 0.43, "shift_with_the_hole_eV": {"r²SCAN": -0.53, "LAK": -0.56, "HSE06": -0.59}}], "other_atoms_within_4_Å": {"columns": "the atom (and its neighbours), its distance from the defect in Å, its initial-state shift in r²SCAN, and the change in that from the perfect film, in eV", "rows": ["Ga 10 (4 O, was 5 O) 2.02 0.64 0.48", "O 109 (Ga3, was Ga4) 2.45 0.52 0.23", "O 94 (Ga2Zn) 2.58 -0.49 0.11", "O 121 (Ga3) 2.65 0.05 -0.08", "O 72 (Ga2) 2.71 -0.92 0.05", "O 76 (Ga3) 2.74 0.08 -0.35", "O 95 (Ga3Zn) 2.77 0.59 0.07", "Ga 41 (4 O) 2.80 -0.43 -0.04", "O 142 (Ga3) 2.85 -0.10 -0.01", "O 164 (Ga2Zn2) 2.95 -0.12 -0.23", "Zn 71 (4 O) 3.08 0.42 0.01", "Ga 26 (4 O) 3.51 -0.29 -0.07", "O 152 (Ga3) 3.61 -0.07 0.03", "Ga 36 (6 O) 3.66 0.09 -0.14", "O 138 (Ga3) 3.86 0.97 0.22", "Ga 12 (4 O) 3.95 0.09 0.17", "Ga 43 (4 O) 3.96 0.25 0.03"]}, "initial-state_shifts_in_r²SCAN_of_the_cell's_101_O": {"mean_change_from_the_perfect_film_of_the_11_within_4_Å_eV": 0.04, "greatest_eV": {"here": 0.97, "at_the_same_sites_in_the_perfect_film": 0.97}, "number_over_+0.8_eV": {"here": 4, "at_the_same_sites_in_the_perfect_film": 3}}, "mean_seconds_for_one_hole_on_16_vCPUs,_with_the_last_two_starting_from_r²SCAN's_orbitals": {"the start in PBEsol": 260, "r²SCAN": 316, "LAK": 328, "HSE06": 2601}, "run_times": ["r²SCAN ground state, with core levels and field gradients, in VASP, 2 runs (173 to 174 atoms): 595 to 692 s each on 16 vCPUs (AMD EPYC, Intel Xeon).", "single points with a core hole in r²SCAN, then LAK, then HSE06, in VASP, 3 runs (173 atoms): 3,033 to 4,287 s each on 16 vCPUs (Intel Xeon).", "LAK ground state, with core levels and field gradients, in VASP (173 atoms): 647 s on 16 vCPUs (AMD EPYC).", "HSE06 ground state, with core levels and field gradients, in VASP (173 atoms): 4,542 s on 16 vCPUs (AMD EPYC)."]}